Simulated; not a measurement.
{"formula": "Ba3Te2Se", "space_group": "P-3m1", "property": "Seebeck coefficient against doping and temperature", "of": {"carriers": "electrons"}, "method": {"name": "Boltzmann equation at a constant relaxation time, on HSE06's bands with spin–orbit coupling, as our own script fitted them to its levels and r²SCAN's", "program": "The DFT code and BoltzTraP2 26.3.1", "known_error": "In our only tests with gaps over 1 eV in r²SCAN, on three oxides and TiCoSb, whose gaps reach 2.2 eV, it fell short of all 14 measured coefficients, typically by a third. Our checks add no k-points between the lines that a note describes, so a value can occasionally be off by several times what they show, above all where many bands cross near an edge, as in a supercell."}, "notes": ["Each mass is that of one parabolic band with as many electrons and the same conductivity or Seebeck coefficient.", "The values without an axis are for grains of all orientations side by side.", "While one sign of carrier conducts, the coefficient depends on how the relaxation time changes with energy, and not on its length. The second set of values has scattering in proportion to the density of states, which in doped crystals missed measurements by more, nearly always falling short, and sometimes had the wrong sign.", "The highest power factor is sought among the dopings of 10¹⁷ to 10²¹ per cm³ that give the coefficient the carriers' own sign, and leave the Fermi level within 0.5 eV of the gap.", "Doping only moves the Fermi level in the static crystal's bands, which is crude at 10²¹ per cm³. Phonon drag and polarons are left out, and whether the crystal can be so doped or so heated isn't calculated.", "The remaining notes are on the crystal's structure and ground state.", "The gap in r²SCAN+rVV10 is typically 20 to 30% too narrow, by our tests.", "With spin–orbit coupling a gap in r²SCAN+rVV10 is usually too narrow, so it needn't be nearer the real one than the gap without."], "structure": {"cell": {"a": 4.859, "c": 11.935}, "sites": [["Ba", "1a", 0, 0, 0], ["Ba", "2d", "1/3", "2/3", 0.3464], ["Te", "2d", "1/3", "2/3", 0.8269], ["Se", "1b", 0, 0, 0.5]], "relaxed_in": "r²SCAN+rVV10", "starting_structure": "a calculated one from the Open Quantum Materials Database"}, "values": {"net_doping_per_cm3": [1e+18, 1e+19, 1e+20, 1e+21], "seebeck_coefficient_microvolt_per_K": {"300 K": [-488, -292, -119, -29], "600 K": [-578, -380, -192, -57], "900 K": [-631, -433, -240, -82]}, "seebeck_coefficient_with_scattering_by_density_of_states_microvolt_per_K": {"300 K": [-444, -250, -86, -16], "600 K": [-531, -335, -151, -33], "900 K": [-583, -385, -195, -51]}, "seebeck_coefficient_by_axis_microvolt_per_K": {"a": {"300 K": [-488, -292, -119, -29], "600 K": [-578, -380, -192, -58], "900 K": [-631, -433, -241, -85]}, "c": {"300 K": [-488, -292, -119, -29], "600 K": [-578, -380, -192, -55], "900 K": [-630, -432, -239, -77]}}, "conductivity_over_relaxation_time_1e18_per_ohm_m_s": {"300 K": [0.073, 0.73, 7.2, 65], "600 K": [0.071, 0.71, 7.0, 64], "900 K": [0.069, 0.69, 6.8, 63]}, "conductivity_over_relaxation_time_by_axis_1e18_per_ohm_m_s": {"a": {"300 K": [0.073, 0.73, 7.2, 65], "600 K": [0.071, 0.71, 7.1, 65], "900 K": [0.07, 0.7, 6.9, 64]}, "c": {"300 K": [0.072, 0.72, 7.1, 64], "600 K": [0.07, 0.7, 6.9, 63], "900 K": [0.068, 0.68, 6.7, 61]}}, "undoped_seebeck_coefficient_microvolt_per_K": {"900 K": -522}, "undoped_seebeck_coefficient_with_scattering_by_density_of_states_microvolt_per_K": {"900 K": -448}, "undoped_seebeck_coefficient_by_axis_microvolt_per_K": {"a": {"900 K": -439}, "c": {"900 K": -720}}, "undoped_conductivity_over_relaxation_time_1e18_per_ohm_m_s": {"900 K": 2e-05}, "undoped_conductivity_over_relaxation_time_by_axis_1e18_per_ohm_m_s": {"a": {"900 K": 2.1e-05}, "c": {"900 K": 1.7e-05}}, "undoped_carriers_of_each_sign_per_cm3": {"900 K": 200000000000000.0}, "fermi_level_above_the_conduction_band_bottom_eV": {"300 K": [-0.08, -0.02, 0.07, 0.36], "600 K": [-0.22, -0.1, 0.05, 0.35], "900 K": [-0.38, -0.19, 0.0, 0.34]}, "conductivity_mass_in_electron_masses": {"300 K": [0.39, 0.39, 0.39, 0.44], "600 K": [0.4, 0.4, 0.4, 0.44], "900 K": [0.41, 0.41, 0.41, 0.45]}, "seebeck_mass_in_electron_masses": {"300 K": [0.96, 0.96, 0.96, 0.97], "600 K": [0.96, 0.96, 0.97, 0.97], "900 K": [0.97, 0.97, 0.97, 0.96]}, "highest_power_factor_over_relaxation_time_1e10_W_per_m_K2_s": {"300 K": 10, "600 K": 28, "900 K": 50}, "doping_at_that_power_factor_per_cm3": {"300 K": 8e+19, "600 K": 2e+20, "900 K": 4e+20}, "seebeck_coefficient_at_that_power_factor_microvolt_per_K": {"300 K": -131, "600 K": -133, "900 K": -140}, "gap_of_these_bands_eV": 2.06}, "ground_state": {"method": "r²SCAN+rVV10", "program": "dft", "energy_above_hull_meV_per_atom": 11, "magnetic_order": "none"}, "notes_on_the_results": {"notes": ["The bands are r²SCAN's, corrected by a fit to HSE06's own levels at 37 k-points. Near the edges the fit misses a point that is left out of it by about 1 meV, on average.", "The bands have a gap of 2.06 eV, against a gap of 1.74 eV in r²SCAN with spin–orbit coupling.", "Within 0.3 eV of their bottom, the conduction bands have minima at M (3 valleys). Valleys with a barrier of under 15 meV between them count as one. Where two bands cross, the interpolation can make the crossing look like a valley.", "The sums count the calculated bands' states within 1.2 eV of the band edges, with BoltzTraP2's limit on the Fermi function's argument (fd._FD_XMAX) set to 60. For the second set, our script finds the mean squared velocity at each energy in bins of 0.005 meV, on up to eight randomly shifted k-meshes.", "BoltzTraP2 interpolated the bands from 469 k-points that symmetry leaves distinct, and misses further points near the edges by about 1 meV. The crystal's lattice planes lie up to 11.9 Å apart, so each k-point near a band edge was put on a line of 12 across the zone, at right angles to those planes. As a check, the sums were repeated with lines of half as many, and with a Fourier series that is smoother from one line to the next, each time with other random shifts. That changes the given tables of Seebeck coefficients and conductivities by 2% or less, with a coefficient's size taken as at least 86 μV/K and at most 500.", "The undoped values hang on the gap, and the coefficient above all on the assumption that electrons and holes have the same relaxation time. At 900 K they hold only for a perfect crystal, since a real one's defects can outnumber so few carriers. At 300 and 600 K so few carriers cross the gap that they aren't given."]}, "run_times": {"this_property": ["r²SCAN single point, 2 runs (6 atoms): 7 s (50 k-points) and 10 s (243 k-points) on 4 vCPUs (AMD EPYC).", "r²SCAN single point with band energies, 2 runs (6 atoms, 50 k-points): 10 s (bands at 20 k-points) and 14 s (bands at 52 k-points) on 4 vCPUs (AMD EPYC).", "r²SCAN+SOC single point with band energies, 3 runs (6 atoms, 50 k-points): from 11 s (bands at 31 k-points) to 23 s (bands at 83 k-points) on 16 vCPUs, summing to 57 s.", "r²SCAN+SOC single point with band energies, 2 runs (6 atoms, 50 k-points): 8 s (bands at 7 k-points) and 13 s (bands at 4 k-points) on 4 vCPUs.", "Gaussian-process model of a hybrid's correction to the bands, 3 runs: 1 s each on 4 vCPUs (Intel Xeon), summing to 3 s.", "HSE06+SOC single point with band energies, 2 runs (6 atoms, 36 k-points, light settings): 88 s (bands at 12 k-points) and 97 s (bands at 18 k-points) on 16 vCPUs (AMD EPYC).", "r²SCAN+SOC single point with band energies, 2 runs (6 atoms, 50 k-points): 29 s (bands at 146 k-points) and 67 s (bands at 145 k-points) on 16 vCPUs (Intel Xeon).", "BoltzTraP2, band interpolation and Boltzmann transport, 3 runs (6 atoms, 7 bands): from 10 s (469 irreducible k-points) to 12 s (364 irreducible k-points) on 4 vCPUs (AMD EPYC), summing to 33 s.", "BoltzTraP2, band interpolation and search for valleys (6 atoms, 7 bands, 184 irreducible k-points): 4 s on 4 vCPUs (AMD EPYC).", "Together these used 97 vCPU-minutes."]}}